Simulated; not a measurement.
{"material": "amorphous Mg₀.₆La₀.₄O₁.₂ on monolayer MoSe₂", "family": "amorphous insulators on monolayer channels", "design": {"channel": "MoSe2", "host": "Mg", "guest": "La", "share": 0.4, "nitrogen": 0}, "what": "one periodic stack of amorphous Mg₀.₆La₀.₄O₁.₂ and monolayer MoSe₂, with two interfaces", "formula": "La24Mg36Mo12H8O76Se24", "method": "A stack is periodic, with one perfect trigonal prismatic sheet of 12 formula units between the two faces of a film of the insulator. The film was melted and quenched alone by the learned potential PET-MAD, with every mass set to 25 u, and four hydrogens on each face, which extra anions balance (two H₂O in an oxide). Restraints kept it within 21 Å, the anions apart, and each hydrogen on an anion near its face. That potential, with D3's dispersion, laid the sheet on the film and set the stack's height. Then r²SCAN+rVV10 relaxed its atoms for up to about eight steps at Γ, and r²SCAN at one other k-point lined up the sheet and the film's middle by the potentials at their atoms. The insulator's edges are medians over 6 cells of the glass alone, which PET-MAD quenched and r²SCAN relaxed. They are from PBE0 with 1/ε∞ of exact exchange, in one snapshot of PET-MAD's zero-point and 300 K vibrations. The sheet is cut from the 2H crystal, as r²SCAN+rVV10 relaxes that. Its edges are the free sheet's in HSE06, each moved as spin–orbit coupling moves r²SCAN's. The code is our DFT code, but for the crystal, the spin–orbit shifts and the glass's ε∞, which are VASP's.", "check_against_measurements": {"summary": "This method failed its check, against 20 barriers for holes by photoemission on MoS₂ and WS₂ of one or more layers. A change of insulator was 1.31 eV off (root mean square), where 0.5 was allowed and predicting no change gives 1.28. The values were 1.0 eV off, and the worst, one each of TiO₂ and ZnO, 2.5 eV. Three changes of channel on silica were 0.95 eV off, against 0.57. Six conduction edges by internal photoemission were from 0.4 eV too low to 1.4 eV too high. These figures are from before hydrogen was tethered to the anions in the melt. The channel's gap, which the barrier for electrons subtracts, is unchecked, as are the density, the permittivity and the bonds.", "properties": {}}, "caveats": ["The barriers rest on the dipoles of the film's faces, which the potential and the assumed amount of hydrogen set, and the standard errors leave that out. The potential feels no long-range field, and nothing keeps a film unpolarised. So a stack's barriers are for the film's middle, between faces whose own can differ by 2 eV. An insulator that is grown on a sheet may meet it quite differently, and its screening of the sheet's gap isn't included.", "A stack has a gap if r²SCAN gives it over 0.3 eV at its one k-point. The others are averaged in, and the mean is unsound if they are the majority.", "By our own rule, a cell is partly crystallised if its cations' strongest Bragg peak is over half a perfect crystal's. Glassy ones have 0.15 to 0.4 of it, and some lie between.", "The hybrid's gaps of these glasses can miss those of real films by about 2 eV either way. Silica's is 9.9 eV against a measured 8.9 (Afanas'ev and Stesmans, 2000).", "The quick quench leaves defects in some films, such as molecules of water, or silicon with under four anions."], "this_stack": {"electron_barrier_ev": 3.041, "hole_barrier_ev": 0.552, "r2scan_gap_at_one_k_point_ev": 1.15}, "mean_of_all_stacks": {"electron_barrier_ev": 3.105, "hole_barrier_ev": 0.489, "percent_with_a_gap": 100.0}, "partly_crystallised": false, "strongest_bragg_peak_of_the_cations": 0.249, "closest_pair_across_without_hydrogen": {"atoms": "Se–O", "angstrom": 2.88}, "hydrogens_on_no_anion": 0, "oxygens_with_two_or_more_hydrogens": 0, "quench_ps": 15.3, "structure_from_learned_potential": {"lattice_angstrom": [[11.46, 0.0, 0.0], [-5.73, 9.924, 0.0], [0.0, 0.0, 25.223]], "sites_fractional": [["Mo", 0.1234, 0.6223, 0.0587], ["Se", 0.794, 0.2905, 0.9947], ["Se", 0.7909, 0.2895, 0.1256], ["Mo", 0.2916, 0.9571, 0.0584], ["Se", 0.9571, 0.6221, 0.9928], ["Se", 0.9593, 0.6234, 0.125], ["Mo", 0.1253, 0.1228, 0.0598], ["Se", 0.7909, 0.788, 0.9942], ["Se", 0.7929, 0.7894, 0.1243], ["Mo", 0.2904, 0.4542, 0.0596], ["Se", 0.9581, 0.1235, 0.9949], ["Se", 0.9581, 0.1213, 0.1259], ["Mo", 0.457, 0.7894, 0.058], ["Se", 0.1236, 0.4545, 0.9943], ["Se", 0.1261, 0.4581, 0.1253], ["Mo", 0.4589, 0.2904, 0.0592], ["Se", 0.1235, 0.9565, 0.9933], ["Se", 0.1258, 0.9557, 0.1247], ["Mo", 0.626, 0.621, 0.0597], ["Se", 0.2909, 0.2888, 0.9939], ["Se", 0.2917, 0.2892, 0.1254], ["Mo", 0.7916, 0.9559, 0.0595], ["Se", 0.46, 0.6211, 0.9945], ["Se", 0.4576, 0.6232, 0.1232], ["Mo", 0.6253, 0.1245, 0.0593], ["Se", 0.29, 0.7893, 0.9927], ["Se", 0.2908, 0.7895, 0.1234], ["Mo", 0.7924, 0.4568, 0.0596], ["Se", 0.4598, 0.1248, 0.9932], ["Se", 0.4576, 0.1233, 0.1241], ["Mo", 0.959, 0.7882, 0.0592], ["Se", 0.6259, 0.4562, 0.9933], ["Se", 0.6252, 0.4554, 0.1249], ["Mo", 0.9586, 0.2897, 0.0609], ["Se", 0.6253, 0.9571, 0.9938], ["Se", 0.6227, 0.9552, 0.1237], ["O", 0.9522, 0.6809, 0.3411], ["O", 0.8116, 0.604, 0.7258], ["Mg", 0.4319, 0.5308, 0.3147], ["Mg", 0.1457, 0.0628, 0.6404], ["Mg", 0.9475, 0.7769, 0.4061], ["O", 0.8073, 0.0903, 0.7836], ["O", 0.5252, 0.2887, 0.7772], ["O", 0.7966, 0.3281, 0.5223], ["O", 0.8674, 0.8224, 0.2671], ["La", 0.1978, 0.6475, 0.7153], ["O", 0.4393, 0.2042, 0.2792], ["O", 0.0643, 0.619, 0.6451], ["O", 0.1649, 0.1349, 0.4671], ["La", 0.6183, 0.7419, 0.234], ["Mg", 0.2141, 0.3642, 0.5999], ["O", 0.2457, 0.3681, 0.3182], ["La", 0.5807, 0.1793, 0.492], ["O", 0.708, 0.5806, 0.852], ["O", 0.4371, 0.9486, 0.2348], ["La", 0.8857, 0.4181, 0.3168], ["La", 0.3534, 0.6329, 0.4867], ["Mg", 0.1879, 0.4663, 0.269], ["O", 0.5972, 0.1122, 0.7162], ["Mg", 0.1293, 0.5516, 0.5879], ["O", 0.5278, 0.5129, 0.6573], ["O", 0.9094, 0.5971, 0.446], ["O", 0.6204, 0.4221, 0.4756], ["Mg", 0.1535, 0.2697, 0.5134], ["Mg", 0.4111, 0.9233, 0.401], ["Mg", 0.8026, 0.1904, 0.7156], ["La", 0.7702, 0.0381, 0.8732], ["O", 0.7291, 0.8953, 0.5843], ["O", 0.8208, 0.3006, 0.651], ["O", 0.0143, 0.2716, 0.8694], ["Mg", 0.1056, 0.7342, 0.4747], ["O", 0.6643, 0.4344, 0.3447], ["Mg", 0.9935, 0.3607, 0.8012], ["Mg", 0.034, 0.9196, 0.8539], ["O", 0.3737, 0.6322, 0.2619], ["Mg", 0.8134, 0.9144, 0.6517], ["O", 0.4961, 0.4735, 0.2455], ["O", 0.3273, 0.6252, 0.8841], ["O", 0.9983, 0.3196, 0.2525], ["Mg", 0.5439, 0.4366, 0.8221], ["O", 0.9141, 0.8418, 0.7884], ["O", 0.2227, 0.157, 0.7058], ["Mg", 0.5314, 0.225, 0.3489], ["O", 0.2163, 0.843, 0.3002], ["La", 0.4933, 0.7043, 0.6223], ["O", 0.0633, 0.7679, 0.8638], ["O", 0.4187, 0.8243, 0.6735], ["O", 0.1629, 0.83, 0.744], ["O", 0.5079, 0.5467, 0.7723], ["O", 0.8849, 0.101, 0.6741], ["O", 0.2283, 0.9714, 0.6026], ["La", 0.5629, 0.8956, 0.7522], ["O", 0.9755, 0.8993, 0.6656], ["O", 0.6206, 0.8181, 0.8359], ["Mg", 0.2051, 0.0566, 0.5335], ["O", 0.1454, 0.1718, 0.5813], ["O", 0.4005, 0.1912, 0.5166], ["La", 0.2557, 0.7652, 0.8451], ["O", 0.127, 0.3099, 0.772], ["La", 0.0201, 0.7542, 0.599], ["Mg", 0.7815, 0.6438, 0.3068], ["O", 0.4914, 0.8852, 0.3364], ["O", 0.8213, 0.3402, 0.7673], ["O", 0.7934, 0.0171, 0.3547], ["O", 0.0271, 0.9601, 0.3733], ["La", 0.5339, 0.4137, 0.5726], ["O", 0.5337, 0.2583, 0.6271], ["Mg", 0.1802, 0.2693, 0.8426], ["O", 0.0478, 0.8604, 0.5095], ["O", 0.7011, 0.217, 0.8687], ["Mg", 0.6047, 0.0217, 0.2788], ["O", 0.4114, 0.5603, 0.3957], ["O", 0.8073, 0.0081, 0.4787], ["La", 0.9908, 0.423, 0.4681], ["Mg", 0.7607, 0.7705, 0.8421], ["La", 0.8432, 0.1839, 0.5886], ["O", 0.1746, 0.6167, 0.4286], ["Mg", 0.212, 0.4811, 0.3799], ["Mg", 0.6274, 0.1922, 0.7961], ["O", 0.0711, 0.366, 0.5554], ["O", 0.3501, 0.1961, 0.3793], ["La", 0.3178, 0.0648, 0.7691], ["Mg", 0.8248, 0.5143, 0.5168], ["O", 0.1518, 0.0525, 0.271], ["O", 0.7801, 0.512, 0.249], ["La", 0.617, 0.7965, 0.3913], ["O", 0.8869, 0.2906, 0.3929], ["O", 0.6233, 0.6719, 0.3165], ["O", 0.3734, 0.3998, 0.8607], ["O", 0.7621, 0.7215, 0.4227], ["Mg", 0.9755, 0.7877, 0.7256], ["O", 0.6613, 0.7966, 0.6955], ["Mg", 0.726, 0.5306, 0.415], ["La", 0.6957, 0.3738, 0.6934], ["Mg", 0.283, 0.2185, 0.3077], ["La", 0.802, 0.7972, 0.5161], ["O", 0.3187, 0.6815, 0.5688], ["La", 0.8906, 0.5823, 0.8167], ["O", 0.3664, 0.7047, 0.7795], ["La", 0.4499, 0.0262, 0.6296], ["La", 0.388, 0.3477, 0.4436], ["O", 0.717, 0.9642, 0.2421], ["Mg", 0.5918, 0.3778, 0.265], ["O", 0.3424, 0.4199, 0.5352], ["O", 0.1648, 0.095, 0.8232], ["La", 0.928, 0.0405, 0.2764], ["La", 0.3323, 0.3932, 0.7194], ["O", 0.1275, 0.5456, 0.3244], ["O", 0.7768, 0.609, 0.5681], ["O", 0.6874, 0.2052, 0.3067], ["Mg", 0.3444, 0.7805, 0.2837], ["O", 0.4456, 0.9903, 0.8119], ["O", 0.2137, 0.8675, 0.4164], ["O", 0.2572, 0.4911, 0.6567], ["O", 0.4915, 0.8667, 0.4565], ["Mg", 0.1369, 0.7068, 0.3615], ["O", 0.5965, 0.0448, 0.5617], ["Mg", 0.0515, 0.8655, 0.3024], ["O", 0.0375, 0.6042, 0.5345], ["Mg", 0.6516, 0.6312, 0.718], ["Mg", 0.7165, 0.133, 0.3732], ["O", 0.5736, 0.7161, 0.5106], ["O", 0.886, 0.9344, 0.8841], ["Mg", 0.4532, 0.6351, 0.8283], ["Mg", 0.2015, 0.0313, 0.4113], ["La", 0.9699, 0.113, 0.4168], ["O", 0.0808, 0.5593, 0.8016], ["Mg", 0.3098, 0.017, 0.2607], ["O", 0.5529, 0.1181, 0.4041], ["O", 0.1512, 0.3545, 0.4432], ["Mg", 0.6245, 0.916, 0.5173], ["La", 0.9916, 0.0692, 0.7505], ["H", 0.4312, 0.4281, 0.2177], ["H", 0.4527, 0.9464, 0.1975], ["H", 0.8182, 0.5487, 0.2148], ["H", 0.9577, 0.3046, 0.2179], ["H", 0.3113, 0.5809, 0.9177], ["H", 0.0188, 0.3154, 0.9026], ["H", 0.3827, 0.4031, 0.8987], ["H", 0.6439, 0.2139, 0.8972]]}, "structure_after_r2scan": {"lattice_angstrom": [[11.46, 0.0, 0.0], [-5.73, 9.924, 0.0], [0.0, 0.0, 25.223]], "sites_fractional": [["Mo", 0.108, 0.6083, 0.0543], ["Se", 0.7782, 0.2749, 0.9898], ["Se", 0.7737, 0.2734, 0.1221], ["Mo", 0.2744, 0.9409, 0.0542], ["Se", 0.9405, 0.6067, 0.9879], ["Se", 0.9425, 0.6082, 0.1204], ["Mo", 0.1081, 0.106, 0.0555], ["Se", 0.7747, 0.7731, 0.9882], ["Se", 0.7776, 0.7741, 0.1205], ["Mo", 0.2756, 0.4398, 0.0553], ["Se", 0.9415, 0.1074, 0.9906], ["Se", 0.9408, 0.1046, 0.122], ["Mo", 0.4397, 0.772, 0.0536], ["Se", 0.1081, 0.4399, 0.9902], ["Se", 0.1104, 0.4436, 0.1212], ["Mo", 0.4419, 0.2744, 0.0548], ["Se", 0.1075, 0.9411, 0.9879], ["Se", 0.1086, 0.9392, 0.1209], ["Mo", 0.6099, 0.6062, 0.0555], ["Se", 0.2739, 0.2727, 0.9892], ["Se", 0.2751, 0.2731, 0.1213], ["Mo", 0.7745, 0.9389, 0.055], ["Se", 0.4441, 0.6053, 0.9892], ["Se", 0.4415, 0.6073, 0.1202], ["Mo", 0.609, 0.1081, 0.0547], ["Se", 0.2739, 0.7745, 0.988], ["Se", 0.2744, 0.7738, 0.1199], ["Mo", 0.7756, 0.4402, 0.0551], ["Se", 0.4426, 0.1085, 0.9885], ["Se", 0.4411, 0.1078, 0.1201], ["Mo", 0.9422, 0.7741, 0.054], ["Se", 0.6095, 0.4407, 0.9885], ["Se", 0.6087, 0.439, 0.1211], ["Mo", 0.9418, 0.2739, 0.057], ["Se", 0.6073, 0.9397, 0.9889], ["Se", 0.606, 0.9386, 0.1195], ["O", 0.9534, 0.6812, 0.3403], ["O", 0.8182, 0.6136, 0.727], ["Mg", 0.439, 0.53, 0.3184], ["Mg", 0.1563, 0.0728, 0.6423], ["Mg", 0.9449, 0.7728, 0.406], ["O", 0.8157, 0.0984, 0.7866], ["O", 0.5278, 0.2954, 0.7806], ["O", 0.8013, 0.3342, 0.5233], ["O", 0.8697, 0.8207, 0.2631], ["La", 0.2041, 0.6556, 0.7167], ["O", 0.4388, 0.2016, 0.28], ["O", 0.0729, 0.6301, 0.6469], ["O", 0.1581, 0.1322, 0.4684], ["La", 0.6122, 0.7351, 0.2332], ["Mg", 0.2193, 0.3707, 0.6016], ["O", 0.2511, 0.3685, 0.3203], ["La", 0.5845, 0.1881, 0.494], ["O", 0.7191, 0.5828, 0.8573], ["O", 0.4376, 0.9488, 0.2334], ["La", 0.8894, 0.423, 0.319], ["La", 0.3664, 0.6367, 0.4891], ["Mg", 0.1917, 0.4665, 0.2727], ["O", 0.604, 0.1228, 0.7203], ["Mg", 0.1252, 0.5552, 0.5884], ["O", 0.5356, 0.5165, 0.6602], ["O", 0.9128, 0.5973, 0.4447], ["O", 0.6216, 0.4268, 0.478], ["Mg", 0.1532, 0.2706, 0.5152], ["Mg", 0.4186, 0.9228, 0.403], ["Mg", 0.8106, 0.2038, 0.7205], ["La", 0.7777, 0.0405, 0.8732], ["O", 0.7943, 0.9598, 0.5761], ["O", 0.8328, 0.3188, 0.6583], ["O", 0.0235, 0.2774, 0.8727], ["Mg", 0.1123, 0.7382, 0.4766], ["O", 0.6632, 0.4341, 0.3457], ["Mg", 0.0034, 0.3685, 0.8048], ["Mg", 0.0382, 0.9243, 0.8566], ["O", 0.3758, 0.6318, 0.2619], ["Mg", 0.827, 0.9337, 0.6491], ["O", 0.5, 0.4701, 0.2467], ["O", 0.3372, 0.6358, 0.89], ["O", 0.0056, 0.3246, 0.2514], ["Mg", 0.5547, 0.448, 0.8241], ["O", 0.9174, 0.8525, 0.7915], ["O", 0.2351, 0.1686, 0.7077], ["Mg", 0.5299, 0.2207, 0.3506], ["O", 0.2182, 0.8428, 0.3004], ["La", 0.4846, 0.7007, 0.6237], ["O", 0.0704, 0.7751, 0.8694], ["O", 0.4204, 0.8347, 0.6757], ["O", 0.1617, 0.8306, 0.751], ["O", 0.5261, 0.5637, 0.7745], ["O", 0.8908, 0.1138, 0.6784], ["O", 0.2342, 0.978, 0.6045], ["La", 0.5698, 0.9032, 0.7512], ["O", 0.9849, 0.9133, 0.6693], ["O", 0.6271, 0.8241, 0.8399], ["Mg", 0.2069, 0.0606, 0.535], ["O", 0.1556, 0.1802, 0.5835], ["O", 0.3974, 0.1922, 0.5142], ["La", 0.263, 0.7752, 0.846], ["O", 0.1355, 0.318, 0.7752], ["La", 0.0227, 0.7612, 0.6007], ["Mg", 0.7842, 0.645, 0.3051], ["O", 0.4982, 0.8909, 0.3354], ["O", 0.8265, 0.3495, 0.7766], ["O", 0.8035, 0.0291, 0.3456], ["O", 0.0305, 0.9571, 0.3737], ["La", 0.5426, 0.4291, 0.5728], ["O", 0.5491, 0.268, 0.6235], ["Mg", 0.1881, 0.274, 0.8444], ["O", 0.0524, 0.8636, 0.511], ["O", 0.6734, 0.187, 0.8759], ["Mg", 0.6112, 0.0253, 0.2769], ["O", 0.4197, 0.5628, 0.3978], ["O", 0.7919, 0.9863, 0.4623], ["La", 0.9958, 0.4281, 0.469], ["Mg", 0.7644, 0.7703, 0.8452], ["La", 0.8488, 0.1998, 0.5924], ["O", 0.183, 0.621, 0.4321], ["Mg", 0.2195, 0.4874, 0.3831], ["Mg", 0.6326, 0.2006, 0.7998], ["O", 0.0738, 0.3701, 0.5572], ["O", 0.3483, 0.1909, 0.3804], ["La", 0.3237, 0.0716, 0.7713], ["Mg", 0.8308, 0.5222, 0.5176], ["O", 0.1529, 0.0523, 0.269], ["O", 0.7808, 0.5096, 0.2487], ["La", 0.6332, 0.8122, 0.3895], ["O", 0.8895, 0.2957, 0.393], ["O", 0.6284, 0.6755, 0.3149], ["O", 0.3796, 0.4155, 0.8608], ["O", 0.76, 0.719, 0.4248], ["Mg", 0.98, 0.7978, 0.7284], ["O", 0.6694, 0.8096, 0.6906], ["Mg", 0.7243, 0.5297, 0.4162], ["La", 0.6937, 0.3795, 0.6954], ["Mg", 0.2827, 0.215, 0.3094], ["La", 0.8128, 0.8107, 0.5161], ["O", 0.3124, 0.679, 0.5693], ["La", 0.9013, 0.5902, 0.8162], ["O", 0.3749, 0.7104, 0.7799], ["La", 0.4541, 0.0336, 0.6294], ["La", 0.3852, 0.3439, 0.4449], ["O", 0.7126, 0.9609, 0.2345], ["Mg", 0.5955, 0.373, 0.2674], ["O", 0.3463, 0.4256, 0.5365], ["O", 0.1723, 0.1007, 0.8273], ["La", 0.9281, 0.0398, 0.2688], ["La", 0.3444, 0.4048, 0.7231], ["O", 0.1323, 0.5479, 0.3271], ["O", 0.7833, 0.6204, 0.568], ["O", 0.6883, 0.2095, 0.3056], ["Mg", 0.3484, 0.7823, 0.2846], ["O", 0.446, 0.9929, 0.8145], ["O", 0.2215, 0.8688, 0.4176], ["O", 0.2661, 0.4975, 0.6598], ["O", 0.5011, 0.8585, 0.4557], ["Mg", 0.1411, 0.7096, 0.3634], ["O", 0.5992, 0.0479, 0.5616], ["Mg", 0.0531, 0.8663, 0.3028], ["O", 0.0345, 0.6079, 0.5361], ["Mg", 0.6625, 0.6462, 0.7169], ["Mg", 0.7214, 0.137, 0.3721], ["O", 0.5774, 0.7283, 0.5349], ["O", 0.8885, 0.9272, 0.893], ["Mg", 0.4592, 0.6434, 0.8302], ["Mg", 0.202, 0.0278, 0.4146], ["La", 0.9774, 0.1184, 0.4121], ["O", 0.0919, 0.5654, 0.8072], ["Mg", 0.3116, 0.016, 0.2613], ["O", 0.5587, 0.1179, 0.4062], ["O", 0.1542, 0.3555, 0.4443], ["Mg", 0.6367, 0.9268, 0.5177], ["La", 0.0017, 0.0797, 0.75], ["H", 0.4243, 0.4154, 0.2241], ["H", 0.4568, 0.9467, 0.1965], ["H", 0.8212, 0.5487, 0.2151], ["H", 0.9652, 0.3148, 0.217], ["H", 0.2626, 0.5468, 0.8966], ["H", 0.0284, 0.3189, 0.9065], ["H", 0.3926, 0.4241, 0.8987], ["H", 0.585, 0.1427, 0.892]]}, "definitions": "The barrier for holes is the channel's valence edge less the insulator's, and that for electrons is the insulator's conduction edge less the channel's. By our own rule, the glass's valence edge passes over one filled level for every 20 anions, which in oxides usually puts it 0.2 to 0.7 eV under the highest, and with nitrogen can put it further. Its conduction edge passes over up to as many empty levels that are spread over fewer than ten atoms.", "run_times": ["r²SCAN and HSE06 on the channel in our DFT code, 2 runs (3 to 12 atoms): 10 to 58 s each on 16 vCPUs (AMD EPYC).", "melt, quench and vibrations of the glass with PET-MAD, 6 runs (110 atoms): 2,169 to 2,348 s each on 4 vCPUs (AMD EPYC).", "r²SCAN relaxation of the glass in our DFT code, 6 runs (110 atoms): 108 to 551 s each on 16 vCPUs (AMD EPYC).", "levels of the glass in our DFT code, once with HSE06 and twice with dielectric-dependent PBE0, 6 runs (110 atoms): 311 to 497 s each on 16 vCPUs (AMD EPYC).", "melt and quench of the film with PET-MAD, 16 runs (144 atoms): 2,261 to 2,611 s each on 4 vCPUs (AMD EPYC).", "relaxation of the sheet on the film with PET-MAD and D3, 16 runs (180 atoms): 464 to 1,614 s each on 4 vCPUs (AMD EPYC).", "r²SCAN+rVV10 relaxation of the stack in our DFT code, 16 runs (180 atoms): 114 to 231 s each on 16 vCPUs (AMD EPYC)."]}